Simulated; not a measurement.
{"formula": "Rh4Ir", "space_group": "I4/m", "property": "Bader charges", "method": {"name": "r²SCAN, with Bader's analysis of the density", "program": "our DFT code", "known_error": "In our tests on over 100 crystals, our DFT code's and VASP's mean charges of an element differed by 0.01 e in the median, and by about 0.3 e at most, in perchlorates, where our DFT code's match a calculation with all the electrons."}, "notes": ["A Bader charge is not an oxidation state: in a salt it's usually smaller, and in an alloy it also counts how the atoms share the space.", "Our own script averages the atoms' charges, and gives any maximum of the density on a bond between two like atoms of a non-metal or metalloid to those atoms.", "Electrons between the atoms, as in an electride, count as an atom's unless the density has a maximum there.", "The values leave out spin–orbit coupling."], "values": {"mean_charges_e": {"Rh": 0.04, "Ir": -0.15}, "mean_basin_volumes_Å3": {"Rh": 13.4, "Ir": 15.2}}, "structure": {"cell": {"a": 6.023, "c": 3.804}, "sites": [["Rh", "8h", 0.2006, 0.3986, 0], ["Ir", "2a", 0, 0, 0]], "relaxed_in": "r²SCAN", "starting_structure": "a calculated one from the Alexandria database"}, "ground_state": {"method": "r²SCAN", "program": "our DFT code", "energy_above_hull_meV_per_atom": 0, "magnetic_order": "none"}, "run_times": {"this_property": ["Our DFT code, r²SCAN single point with Bader charges (5 atoms, 1,296 k-points): 14 s on 4 vCPUs (AMD EPYC)."]}}